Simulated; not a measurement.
{"series": "Binding of L, with a charge of 0, to give Cu(I) with 1 × L, at a net charge of +1", "what_changes": "the ligand L", "about": "These values are gathered from the members' own records, and the series may have further members that aren't given here. A pair of members is compared in the methods that have both. The methods disagree on it if two put it in opposite orders, each by more than any stated margin, and it's otherwise too close to tell if one is within that margin. Signs are counted likewise. A percentage is null where the mean size is within the margin. Agreement between methods doesn't show that they're right.", "quantities": [{"quantity": "log₁₀ K of binding, with 12 outer waters", "methods_and_checks": ["Single points in def2-TZVPD and SMD water, with any CCSD(T) in a local approximation (DLPNO) and near its basis limit, on B3LYP-D4's structures and vibrations of the lowest forms that a learned potential proposed, at 25 °C. Any CCSD(T) has ωB97M-V's outer waters. All methods share their arrangements, which scatter by about 6 kJ/mol a solute, so small differences between members may be chance. Against 553 binding constants that were measured, or follow from measured constants, ωB97M-V's values with 12 outer waters were 2.5 powers of ten off on average (50% of their mean size), with a mean error of +1.8. The other methods' average misses were: PBE0-D3(BJ) 3.3, r²SCAN-D4 2.9, CCSD(T) 2.5 (on 131). Between like-charged cases that differ only in the ion or the ligand, the 2741 changes were off by 67% of their measured mean size, and 92% of the 1754 of a power of ten or more had the right sign. Within one oxidation state, the 2708 changes were off by 67% of their measured mean size, and 92% of the 1736 of a power of ten or more had the right sign. The check of ωB97M-V, whose marks were 2 powers of ten, 50% and 85%, was missed."], "members": [{"member": "1,2,3-triazole, as C₂H₃N₃", "note": "[Cu(H₂O)₄]⁺ + C₂H₃N₃ ⇌ [Cu(C₂H₃N₃)(H₂O)₂]⁺ + 2 H₂O.", "ωB97M-V": 3.6, "PBE0-D3(BJ)": 5.2, "r²SCAN-D4": 5.9, "CCSD(T)": 6.4}, {"member": "1,2,4-triazole, as C₂H₃N₃", "note": "[Cu(H₂O)₄]⁺ + C₂H₃N₃ ⇌ [Cu(C₂H₃N₃)(H₂O)₂]⁺ + 2 H₂O. Its record lists a doubt.", "ωB97M-V": 3.8, "PBE0-D3(BJ)": 4.1, "r²SCAN-D4": 5.4, "CCSD(T)": 6.6}, {"member": "1,3-diaminopropane, as C₃H₁₀N₂", "note": "[Cu(H₂O)₄]⁺ + C₃H₁₀N₂ ⇌ [Cu(C₃H₁₀N₂)(H₂O)]⁺ + 3 H₂O.", "ωB97M-V": 7.2, "PBE0-D3(BJ)": 8.7, "r²SCAN-D4": 8.2, "CCSD(T)": 9.7}, {"member": "2,2′-bipyridine, as C₁₀H₈N₂", "note": "[Cu(H₂O)₄]⁺ + C₁₀H₈N₂ ⇌ [Cu(C₁₀H₈N₂)(H₂O)₂]⁺ + 2 H₂O.", "ωB97M-V": 7.9, "PBE0-D3(BJ)": 9.8, "r²SCAN-D4": 12.0}, {"member": "3-amino-1,2,4-triazole, as C₂H₄N₄", "note": "[Cu(H₂O)₄]⁺ + C₂H₄N₄ ⇌ [Cu(C₂H₄N₄)(H₂O)₂]⁺ + 2 H₂O. Its record lists a doubt.", "ωB97M-V": 5.9, "PBE0-D3(BJ)": 5.3, "r²SCAN-D4": 6.9, "CCSD(T)": 8.4}, {"member": "acetonitrile, as C₂H₃N", "note": "[Cu(H₂O)₄]⁺ + C₂H₃N ⇌ [Cu(C₂H₃N)(H₂O)₃]⁺ + H₂O.", "ωB97M-V": 4.5, "PBE0-D3(BJ)": 6.1, "r²SCAN-D4": 8.1, "CCSD(T)": 5.4}, {"member": "ammonia, as NH₃", "note": "[Cu(H₂O)₄]⁺ + NH₃ ⇌ [Cu(NH₃)(H₂O)₂]⁺ + 2 H₂O.", "ωB97M-V": 5.5, "PBE0-D3(BJ)": 6.5, "r²SCAN-D4": 6.9, "CCSD(T)": 8.4}, {"member": "benzimidazole, as C₇H₆N₂", "note": "[Cu(H₂O)₄]⁺ + C₇H₆N₂ ⇌ [Cu(C₇H₆N₂)(H₂O)₂]⁺ + 2 H₂O.", "ωB97M-V": 4.7, "PBE0-D3(BJ)": 5.9, "r²SCAN-D4": 6.4, "CCSD(T)": 7.6}, {"member": "benzotriazole, as C₆H₅N₃", "note": "[Cu(H₂O)₄]⁺ + C₆H₅N₃ ⇌ [Cu(C₆H₅N₃)(H₂O)₂]⁺ + 2 H₂O.", "ωB97M-V": 3.5, "PBE0-D3(BJ)": 5.4, "r²SCAN-D4": 5.9, "CCSD(T)": 6.2}, {"member": "diethylenetriamine, as C₄H₁₃N₃", "note": "[Cu(H₂O)₄]⁺ + C₄H₁₃N₃ ⇌ [Cu(C₄H₁₃N₃)(H₂O)]⁺ + 3 H₂O.", "ωB97M-V": 9.5, "PBE0-D3(BJ)": 10.5, "r²SCAN-D4": 10.7, "CCSD(T)": 11.7}, {"member": "ethanolamine, as C₂H₇NO", "note": "[Cu(H₂O)₄]⁺ + C₂H₇NO ⇌ [Cu(C₂H₇NO)(H₂O)]⁺ + 3 H₂O.", "ωB97M-V": 3.4, "PBE0-D3(BJ)": 4.2, "r²SCAN-D4": 4.4}, {"member": "ethylenediamine, as C₂H₈N₂", "note": "[Cu(H₂O)₄]⁺ + C₂H₈N₂ ⇌ [Cu(C₂H₈N₂)(H₂O)]⁺ + 3 H₂O. Its record lists a doubt.", "ωB97M-V": 7.7, "PBE0-D3(BJ)": 8.1, "r²SCAN-D4": 7.7, "CCSD(T)": 10.3}, {"member": "hydrazine, as N₂H₄", "note": "[Cu(H₂O)₄]⁺ + N₂H₄ ⇌ [Cu(N₂H₄)(H₂O)₃]⁺ + H₂O.", "ωB97M-V": 5.9, "PBE0-D3(BJ)": 5.6, "r²SCAN-D4": 6.2}, {"member": "hydroxylamine, as NH₂OH", "note": "[Cu(H₂O)₄]⁺ + NH₂OH ⇌ [Cu(NH₂OH)(H₂O)₃]⁺ + H₂O.", "ωB97M-V": 5.3, "PBE0-D3(BJ)": 6.3, "r²SCAN-D4": 6.5, "CCSD(T)": 6.9}, {"member": "imidazole, as C₃H₄N₂", "note": "[Cu(H₂O)₄]⁺ + C₃H₄N₂ ⇌ [Cu(C₃H₄N₂)(H₂O)₂]⁺ + 2 H₂O. Its record lists a doubt.", "ωB97M-V": 5.1, "PBE0-D3(BJ)": 6.2, "r²SCAN-D4": 6.6, "CCSD(T)": 8.2}, {"member": "methylamine, as CH₅N", "note": "[Cu(H₂O)₄]⁺ + CH₅N ⇌ [Cu(CH₅N)(H₂O)₃]⁺ + H₂O.", "ωB97M-V": 6.1, "PBE0-D3(BJ)": 6.3, "r²SCAN-D4": 7.0, "CCSD(T)": 7.7}, {"member": "pyrazole, as C₃H₄N₂", "note": "[Cu(H₂O)₄]⁺ + C₃H₄N₂ ⇌ [Cu(C₃H₄N₂)(H₂O)₃]⁺ + H₂O.", "ωB97M-V": 6.8, "PBE0-D3(BJ)": 7.9, "r²SCAN-D4": 8.8, "CCSD(T)": 8.5}, {"member": "pyridine, as C₅H₅N", "note": "[Cu(H₂O)₄]⁺ + C₅H₅N ⇌ [Cu(C₅H₅N)(H₂O)₂]⁺ + 2 H₂O.", "ωB97M-V": 4.4, "PBE0-D3(BJ)": 5.8, "r²SCAN-D4": 6.6, "CCSD(T)": 7.4}, {"member": "thiazole, as C₃H₃NS", "note": "[Cu(H₂O)₄]⁺ + C₃H₃NS ⇌ [Cu(C₃H₃NS)(H₂O)₃]⁺ + H₂O.", "ωB97M-V": 5.2, "PBE0-D3(BJ)": 5.3, "r²SCAN-D4": 6.8, "CCSD(T)": 6.2}, {"member": "thiourea, as CH₄N₂S", "note": "[Cu(H₂O)₄]⁺ + CH₄N₂S ⇌ [Cu(CH₄N₂S)(H₂O)₃]⁺ + H₂O. Its record lists a doubt.", "ωB97M-V": 7.3, "PBE0-D3(BJ)": 8.3, "r²SCAN-D4": 10.1, "CCSD(T)": 8.0}, {"member": "triethanolamine, as C₆H₁₅NO₃", "note": "[Cu(H₂O)₄]⁺ + C₆H₁₅NO₃ ⇌ [Cu(C₆H₁₅NO₃)(H₂O)]⁺ + 3 H₂O.", "ωB97M-V": 6.7, "PBE0-D3(BJ)": 7.2, "r²SCAN-D4": 7.1, "CCSD(T)": 7.8}, {"member": "triethylenetetramine, as C₆H₁₈N₄", "note": "[Cu(H₂O)₄]⁺ + C₆H₁₈N₄ ⇌ [Cu(C₆H₁₈N₄)]⁺ + 4 H₂O.", "ωB97M-V": 14.4, "PBE0-D3(BJ)": 15.3, "r²SCAN-D4": 16.4, "CCSD(T)": 17.4}, {"member": "urea, as CH₄N₂O", "note": "[Cu(H₂O)₄]⁺ + CH₄N₂O ⇌ [Cu(CH₄N₂O)(H₂O)₂]⁺ + 2 H₂O.", "ωB97M-V": 0.4, "PBE0-D3(BJ)": 0.9, "r²SCAN-D4": 1.3, "CCSD(T)": 2.2}], "agreement": {"margin": 0.5, "all methods": {"on_each_member's_sign": {"agree": 22, "disagree": 0, "too_close_to_tell": 1}, "on_each_pair's_order": {"agree": 158, "disagree": 31, "too_close_to_tell": 64}}, "PBE0-D3(BJ) against ωB97M-V": {"on_each_member's_sign": {"agree": 22, "disagree": 0, "too_close_to_tell": 1}, "on_each_pair's_order": {"agree": 188, "disagree": 7, "too_close_to_tell": 58}, "mean_difference": 0.874, "mean_absolute_difference_as_percent_of_the_mean_size": 16.2, "mean_absolute_difference_in_changes_between_members_as_percent_of_their_mean_size": 27.1}, "r²SCAN-D4 against ωB97M-V": {"on_each_member's_sign": {"agree": 22, "disagree": 0, "too_close_to_tell": 1}, "on_each_pair's_order": {"agree": 180, "disagree": 11, "too_close_to_tell": 62}, "mean_difference": 1.61, "mean_absolute_difference_as_percent_of_the_mean_size": 27.5, "mean_absolute_difference_in_changes_between_members_as_percent_of_their_mean_size": 39.7}, "CCSD(T) against ωB97M-V": {"on_each_member's_sign": {"agree": 19, "disagree": 0, "too_close_to_tell": 1}, "on_each_pair's_order": {"agree": 136, "disagree": 8, "too_close_to_tell": 46}, "mean_difference": 2.17, "mean_absolute_difference_as_percent_of_the_mean_size": 36.9, "mean_absolute_difference_in_changes_between_members_as_percent_of_their_mean_size": 31.6}}}, {"quantity": "log₁₀ K of binding, with no outer waters", "methods_and_checks": ["Single points in def2-TZVPD and SMD water, with any CCSD(T) in a local approximation (DLPNO) and near its basis limit, on B3LYP-D4's structures and vibrations of the lowest forms that a learned potential proposed, at 25 °C. Each species' form was chosen by ωB97M-V, allowing for outer waters, and so needn't be its lowest without them, or in another method. Against 553 binding constants that were measured, or follow from measured constants, ωB97M-V's values with no outer waters were 9.3 powers of ten off on average (185% of their mean size), with a mean error of +9.3. The other methods' average misses were: PBE0-D3(BJ) 10.0, r²SCAN-D4 10.1, LC-ωPBE-D3(BJ) 10.4, CCSD(T) 9.1 (on 188). Between like-charged cases that differ only in the ion or the ligand, the 2741 changes were off by 121% of their measured mean size, and 93% of the 1754 of a power of ten or more had the right sign. Within one oxidation state, the 2708 changes were off by 120% of their measured mean size, and 93% of the 1736 of a power of ten or more had the right sign. The check of ωB97M-V, whose marks were 2 powers of ten, 50% and 85%, was missed."], "members": [{"member": "1,2,3-triazole, as C₂H₃N₃", "note": "[Cu(H₂O)₄]⁺ + C₂H₃N₃ ⇌ [Cu(C₂H₃N₃)(H₂O)₂]⁺ + 2 H₂O.", "ωB97M-V": 4.9, "PBE0-D3(BJ)": 6.1, "r²SCAN-D4": 7.1, "LC-ωPBE-D3(BJ)": 6.8, "CCSD(T)": 7.7}, {"member": "1,2,4-triazole, as C₂H₃N₃", "note": "[Cu(H₂O)₄]⁺ + C₂H₃N₃ ⇌ [Cu(C₂H₃N₃)(H₂O)₂]⁺ + 2 H₂O. Its record lists a doubt.", "ωB97M-V": 5.1, "PBE0-D3(BJ)": 6.1, "r²SCAN-D4": 6.8, "LC-ωPBE-D3(BJ)": 7.1, "CCSD(T)": 7.9}, {"member": "1,3-diaminopropane, as C₃H₁₀N₂", "note": "[Cu(H₂O)₄]⁺ + C₃H₁₀N₂ ⇌ [Cu(C₃H₁₀N₂)(H₂O)]⁺ + 3 H₂O.", "ωB97M-V": 12.2, "PBE0-D3(BJ)": 13.5, "r²SCAN-D4": 13.3, "LC-ωPBE-D3(BJ)": 15.3, "CCSD(T)": 14.8}, {"member": "2,2′-bipyridine, as C₁₀H₈N₂", "note": "[Cu(H₂O)₄]⁺ + C₁₀H₈N₂ ⇌ [Cu(C₁₀H₈N₂)(H₂O)₂]⁺ + 2 H₂O.", "ωB97M-V": 10.1, "PBE0-D3(BJ)": 12.3, "r²SCAN-D4": 14.8, "LC-ωPBE-D3(BJ)": 13.1}, {"member": "3-amino-1,2,4-triazole, as C₂H₄N₄", "note": "[Cu(H₂O)₄]⁺ + C₂H₄N₄ ⇌ [Cu(C₂H₄N₄)(H₂O)₂]⁺ + 2 H₂O. Its record lists a doubt.", "ωB97M-V": 6.5, "PBE0-D3(BJ)": 8.0, "r²SCAN-D4": 8.5, "LC-ωPBE-D3(BJ)": 8.7, "CCSD(T)": 9.1}, {"member": "acetonitrile, as C₂H₃N", "note": "[Cu(H₂O)₄]⁺ + C₂H₃N ⇌ [Cu(C₂H₃N)(H₂O)₃]⁺ + H₂O.", "ωB97M-V": 3.8, "PBE0-D3(BJ)": 5.5, "r²SCAN-D4": 8.3, "LC-ωPBE-D3(BJ)": 5.5, "CCSD(T)": 4.8}, {"member": "ammonia, as NH₃", "note": "[Cu(H₂O)₄]⁺ + NH₃ ⇌ [Cu(NH₃)(H₂O)₂]⁺ + 2 H₂O.", "ωB97M-V": 9.1, "PBE0-D3(BJ)": 10.1, "r²SCAN-D4": 10.5, "LC-ωPBE-D3(BJ)": 10.6, "CCSD(T)": 11.9}, {"member": "benzimidazole, as C₇H₆N₂", "note": "[Cu(H₂O)₄]⁺ + C₇H₆N₂ ⇌ [Cu(C₇H₆N₂)(H₂O)₂]⁺ + 2 H₂O.", "ωB97M-V": 6.9, "PBE0-D3(BJ)": 8.1, "r²SCAN-D4": 8.9, "LC-ωPBE-D3(BJ)": 9.1, "CCSD(T)": 9.8}, {"member": "benzotriazole, as C₆H₅N₃", "note": "[Cu(H₂O)₄]⁺ + C₆H₅N₃ ⇌ [Cu(C₆H₅N₃)(H₂O)₂]⁺ + 2 H₂O.", "ωB97M-V": 4.9, "PBE0-D3(BJ)": 6.3, "r²SCAN-D4": 7.4, "LC-ωPBE-D3(BJ)": 7.1, "CCSD(T)": 7.6}, {"member": "diethylenetriamine, as C₄H₁₃N₃", "note": "[Cu(H₂O)₄]⁺ + C₄H₁₃N₃ ⇌ [Cu(C₄H₁₃N₃)(H₂O)]⁺ + 3 H₂O.", "ωB97M-V": 16.6, "PBE0-D3(BJ)": 18.1, "r²SCAN-D4": 18.7, "LC-ωPBE-D3(BJ)": 20.3, "CCSD(T)": 18.8}, {"member": "ethanolamine, as C₂H₇NO", "note": "[Cu(H₂O)₄]⁺ + C₂H₇NO ⇌ [Cu(C₂H₇NO)(H₂O)₂]⁺ + 2 H₂O.", "ωB97M-V": 6.5, "PBE0-D3(BJ)": 7.7, "r²SCAN-D4": 8.5, "LC-ωPBE-D3(BJ)": 8.2, "CCSD(T)": 9.3}, {"member": "ethylenediamine, as C₂H₈N₂", "note": "[Cu(H₂O)₄]⁺ + C₂H₈N₂ ⇌ [Cu(C₂H₈N₂)(H₂O)]⁺ + 3 H₂O. Its record lists a doubt.", "ωB97M-V": 11.9, "PBE0-D3(BJ)": 13.0, "r²SCAN-D4": 12.9, "LC-ωPBE-D3(BJ)": 14.7, "CCSD(T)": 14.5}, {"member": "hydrazine, as N₂H₄", "note": "[Cu(H₂O)₄]⁺ + N₂H₄ ⇌ [Cu(N₂H₄)(H₂O)₂]⁺ + 2 H₂O.", "ωB97M-V": 6.7, "PBE0-D3(BJ)": 8.1, "r²SCAN-D4": 8.9, "LC-ωPBE-D3(BJ)": 8.2, "CCSD(T)": 9.8}, {"member": "hydroxylamine, as NH₂OH", "note": "[Cu(H₂O)₄]⁺ + NH₂OH ⇌ [Cu(NH₂OH)(H₂O)₃]⁺ + H₂O.", "ωB97M-V": 4.6, "PBE0-D3(BJ)": 5.7, "r²SCAN-D4": 7.0, "LC-ωPBE-D3(BJ)": 5.7, "CCSD(T)": 6.2}, {"member": "imidazole, as C₃H₄N₂", "note": "[Cu(H₂O)₄]⁺ + C₃H₄N₂ ⇌ [Cu(C₃H₄N₂)(H₂O)₂]⁺ + 2 H₂O. Its record lists a doubt.", "ωB97M-V": 7.1, "PBE0-D3(BJ)": 8.3, "r²SCAN-D4": 9.1, "LC-ωPBE-D3(BJ)": 9.2, "CCSD(T)": 10.2}, {"member": "methylamine, as CH₅N", "note": "[Cu(H₂O)₄]⁺ + CH₅N ⇌ [Cu(CH₅N)(H₂O)₃]⁺ + H₂O.", "ωB97M-V": 6.0, "PBE0-D3(BJ)": 6.7, "r²SCAN-D4": 7.9, "LC-ωPBE-D3(BJ)": 7.2, "CCSD(T)": 7.6}, {"member": "pyrazole, as C₃H₄N₂", "note": "[Cu(H₂O)₄]⁺ + C₃H₄N₂ ⇌ [Cu(C₃H₄N₂)(H₂O)₃]⁺ + H₂O.", "ωB97M-V": 4.6, "PBE0-D3(BJ)": 5.7, "r²SCAN-D4": 7.3, "LC-ωPBE-D3(BJ)": 6.0, "CCSD(T)": 6.3}, {"member": "pyridine, as C₅H₅N", "note": "[Cu(H₂O)₄]⁺ + C₅H₅N ⇌ [Cu(C₅H₅N)(H₂O)₂]⁺ + 2 H₂O.", "ωB97M-V": 5.4, "PBE0-D3(BJ)": 6.7, "r²SCAN-D4": 7.9, "LC-ωPBE-D3(BJ)": 7.5, "CCSD(T)": 8.4}, {"member": "thiazole, as C₃H₃NS", "note": "[Cu(H₂O)₄]⁺ + C₃H₃NS ⇌ [Cu(C₃H₃NS)(H₂O)₃]⁺ + H₂O.", "ωB97M-V": 2.8, "PBE0-D3(BJ)": 3.8, "r²SCAN-D4": 5.5, "LC-ωPBE-D3(BJ)": 4.4, "CCSD(T)": 3.8}, {"member": "thiourea, as CH₄N₂S", "note": "[Cu(H₂O)₄]⁺ + CH₄N₂S ⇌ [Cu(CH₄N₂S)(H₂O)₃]⁺ + H₂O. Its record lists a doubt.", "ωB97M-V": 7.5, "PBE0-D3(BJ)": 9.1, "r²SCAN-D4": 10.8, "LC-ωPBE-D3(BJ)": 9.5, "CCSD(T)": 8.2}, {"member": "triethanolamine, as C₆H₁₅NO₃", "note": "[Cu(H₂O)₄]⁺ + C₆H₁₅NO₃ ⇌ [Cu(C₆H₁₅NO₃)(H₂O)]⁺ + 3 H₂O.", "ωB97M-V": 7.9, "PBE0-D3(BJ)": 8.2, "r²SCAN-D4": 8.6, "LC-ωPBE-D3(BJ)": 9.8, "CCSD(T)": 9.1}, {"member": "triethylenetetramine, as C₆H₁₈N₄", "note": "[Cu(H₂O)₄]⁺ + C₆H₁₈N₄ ⇌ [Cu(C₆H₁₈N₄)]⁺ + 4 H₂O.", "ωB97M-V": 22.8, "PBE0-D3(BJ)": 24.4, "r²SCAN-D4": 25.0, "LC-ωPBE-D3(BJ)": 27.6, "CCSD(T)": 25.7}, {"member": "urea, as CH₄N₂O", "note": "[Cu(H₂O)₄]⁺ + CH₄N₂O ⇌ [Cu(CH₄N₂O)(H₂O)₂]⁺ + 2 H₂O.", "ωB97M-V": 1.4, "PBE0-D3(BJ)": 1.9, "r²SCAN-D4": 2.5, "LC-ωPBE-D3(BJ)": 2.2, "CCSD(T)": 3.2}], "agreement": {"margin": 0.5, "all methods": {"on_each_member's_sign": {"agree": 23, "disagree": 0}, "on_each_pair's_order": {"agree": 197, "disagree": 17, "too_close_to_tell": 39}}, "PBE0-D3(BJ) against ωB97M-V": {"on_each_member's_sign": {"agree": 23, "disagree": 0}, "on_each_pair's_order": {"agree": 217, "disagree": 0, "too_close_to_tell": 36}, "mean_difference": 1.22, "mean_absolute_difference_as_percent_of_the_mean_size": 16.0, "mean_absolute_difference_in_changes_between_members_as_percent_of_their_mean_size": 9.3}, "r²SCAN-D4 against ωB97M-V": {"on_each_member's_sign": {"agree": 23, "disagree": 0}, "on_each_pair's_order": {"agree": 207, "disagree": 7, "too_close_to_tell": 39}, "mean_difference": 2.21, "mean_absolute_difference_as_percent_of_the_mean_size": 29.0, "mean_absolute_difference_in_changes_between_members_as_percent_of_their_mean_size": 21.8}, "LC-ωPBE-D3(BJ) against ωB97M-V": {"on_each_member's_sign": {"agree": 23, "disagree": 0}, "on_each_pair's_order": {"agree": 219, "disagree": 0, "too_close_to_tell": 34}, "mean_difference": 2.11, "mean_absolute_difference_as_percent_of_the_mean_size": 27.7, "mean_absolute_difference_in_changes_between_members_as_percent_of_their_mean_size": 19.9}, "CCSD(T) against ωB97M-V": {"on_each_member's_sign": {"agree": 22, "disagree": 0}, "on_each_pair's_order": {"agree": 189, "disagree": 8, "too_close_to_tell": 34}, "mean_difference": 2.25, "mean_absolute_difference_as_percent_of_the_mean_size": 30.0, "mean_absolute_difference_in_changes_between_members_as_percent_of_their_mean_size": 18.2}}}, {"quantity": "the product's shortest bond from the centre to that ligand, in Å", "methods_and_checks": ["B3LYP-D4 in C-PCM water, with no outer waters. Each species' form was chosen by ωB97M-V, allowing for outer waters, and so needn't be its lowest without them, or in another method."], "members": [{"member": "1,2,3-triazole, as C₂H₃N₃", "note": "In [Cu(C₂H₃N₃)(H₂O)₂]⁺.", "B3LYP-D4": 1.917}, {"member": "1,2,4-triazole, as C₂H₃N₃", "note": "In [Cu(C₂H₃N₃)(H₂O)₂]⁺.", "B3LYP-D4": 1.914}, {"member": "1,3-diaminopropane, as C₃H₁₀N₂", "note": "In [Cu(C₃H₁₀N₂)(H₂O)]⁺.", "B3LYP-D4": 2.051}, {"member": "2,2′-bipyridine, as C₁₀H₈N₂", "note": "In [Cu(C₁₀H₈N₂)(H₂O)₂]⁺.", "B3LYP-D4": 2.06}, {"member": "3-amino-1,2,4-triazole, as C₂H₄N₄", "note": "In [Cu(C₂H₄N₄)(H₂O)₂]⁺.", "B3LYP-D4": 1.906}, {"member": "acetonitrile, as C₂H₃N", "note": "In [Cu(C₂H₃N)(H₂O)₃]⁺.", "B3LYP-D4": 1.887}, {"member": "ammonia, as NH₃", "note": "In [Cu(NH₃)(H₂O)₂]⁺.", "B3LYP-D4": 1.941}, {"member": "benzimidazole, as C₇H₆N₂", "note": "In [Cu(C₇H₆N₂)(H₂O)₂]⁺.", "B3LYP-D4": 1.906}, {"member": "benzotriazole, as C₆H₅N₃", "note": "In [Cu(C₆H₅N₃)(H₂O)₂]⁺.", "B3LYP-D4": 1.912}, {"member": "diethylenetriamine, as C₄H₁₃N₃", "note": "In [Cu(C₄H₁₃N₃)(H₂O)]⁺.", "B3LYP-D4": 2.046}, {"member": "ethanolamine, as C₂H₇NO", "note": "In [Cu(C₂H₇NO)(H₂O)₂]⁺.", "B3LYP-D4": 1.953}, {"member": "ethylenediamine, as C₂H₈N₂", "note": "In [Cu(C₂H₈N₂)(H₂O)]⁺.", "B3LYP-D4": 2.081}, {"member": "hydrazine, as N₂H₄", "note": "In [Cu(N₂H₄)(H₂O)₂]⁺.", "B3LYP-D4": 1.953}, {"member": "hydroxylamine, as NH₂OH", "note": "In [Cu(NH₂OH)(H₂O)₃]⁺.", "B3LYP-D4": 1.977}, {"member": "imidazole, as C₃H₄N₂", "note": "In [Cu(C₃H₄N₂)(H₂O)₂]⁺.", "B3LYP-D4": 1.906}, {"member": "methylamine, as CH₅N", "note": "In [Cu(CH₅N)(H₂O)₃]⁺.", "B3LYP-D4": 1.978}, {"member": "pyrazole, as C₃H₄N₂", "note": "In [Cu(C₃H₄N₂)(H₂O)₃]⁺.", "B3LYP-D4": 1.929}, {"member": "pyridine, as C₅H₅N", "note": "In [Cu(C₅H₅N)(H₂O)₂]⁺.", "B3LYP-D4": 1.926}, {"member": "thiazole, as C₃H₃NS", "note": "In [Cu(C₃H₃NS)(H₂O)₃]⁺.", "B3LYP-D4": 1.952}, {"member": "thiourea, as CH₄N₂S", "note": "In [Cu(CH₄N₂S)(H₂O)₃]⁺.", "B3LYP-D4": 2.225}, {"member": "triethanolamine, as C₆H₁₅NO₃", "note": "In [Cu(C₆H₁₅NO₃)(H₂O)]⁺.", "B3LYP-D4": 2.139}, {"member": "triethylenetetramine, as C₆H₁₈N₄", "note": "In [Cu(C₆H₁₈N₄)]⁺.", "B3LYP-D4": 2.048}, {"member": "urea, as CH₄N₂O", "note": "In [Cu(CH₄N₂O)(H₂O)₂]⁺.", "B3LYP-D4": 1.914}]}]}